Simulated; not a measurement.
{"property": "hyperfine couplings of a paramagnetic defect, as ESR and ENDOR would see them", "host": "silicon", "formula": "Si", "defect": "N on a site of Si next to a vacancy of Si", "symbol": "N_Si–v_Si", "charge": 0, "spin_S": "1/2", "method": "Every coupling is calculated by DFT, and not measured, in the plane-wave PAW program VASP 6.6.1 (a patched build), with the tensors as in Szász, Hornos, Marsman and Gali (Phys. Rev. B 88, 075202). Each is under its method's name: the screened hybrid HSE06; DD-PBE0, an unscreened hybrid with a share of 1/ε∞ = 0.089 of exact exchange (with ε∞ from HSE06 in our DFT code); the meta-GGA r²SCAN; or the GGA PBEsol. With less exact exchange a trapped carrier tends to spread further. The cell has 216 sites, on r²SCAN's lattice from our DFT code, with the Γ point alone, a cutoff of 400 eV and the PAW files N and Si_GW. The starting structure and the spin came from an earlier search over sites, shapes and spins, in r²SCAN and HSE06 in our DFT code. HSE06 relaxed it at that spin, aiming at forces under 0.05 eV/Å. Each method was then made self-consistent at that one structure and spin, from HSE06's orbitals. To show the one k-point's error, which is probably smaller in the hybrids, PBEsol was also run on a 2×2×2 Monkhorst–Pack mesh. The contact term includes VASP's perturbative term for the core's polarisation at N, which VASP finds with a GGA's potential in every method. It leaves out the frozen core's polarisation at Si. The calculation is scalar-relativistic, with no spin–orbit coupling, and so has no g shift and no orbital term. It has no vibrations either. Nuclear spins, moments and abundances are from EasySpin's table, after Stone (IAEA INDC(NDS)-0658 and 0650).", "lab_check": "For nuclei other than transition-metal guests' own, the method passed its check against 73 measured couplings of 45 centres: HSE06's median error in a coupling's size was 7%, with 65 within 30%. DD-PBE0's was 7%, r²SCAN's 10% and PBEsol's 19%. HSE06's median error in 16 measured quadrupole couplings' sizes was 8%, and 58 of 71 centres had the point group of their source's model. Signs weren't checked, and many of the measured values were read from abstracts or from others' tables. Another 8 measured centres have no finished calculation.", "known_error": "In tests in HSE06 on a few centres, the largest coupling of the atom with the most spin changed by up to 7% in a cell twice as large (5 centres, in SiC, AlN, Si₃N₄ and HfO₂), by up to 3% with a higher cutoff and finer grids (9 centres), and by under 1% when relaxed further (10). In the first two of those tests, weaker couplings changed by up to 11% and 6%. All of those were at the Γ point. For five more centres in smaller cells of InGaZnO₄, In₂O₃ and ZnO, three of them at a mean-value point, the higher cutoff and finer grids changed none by over 4%. In narrower gaps the spin reaches further, and the errors are larger: for Se⁺ in Si, in PBEsol, 512 sites on a mesh changed the nearest Si's coupling by about 20%, and a weaker one by over a factor of two. Each PAW file was tested on a few small radicals or free ions, against all-electron X2C in PySCF in the same functional, with the coupling's operator by our own code. Each isotope below has VASP's error in a for the worst test with s-like spin, and for the worst with pure p or d spin, whose a comes from polarisation alone, where there was such a test. Those errors are percentages of the all-electron HSE06 value, and a positive one lies on the side away from zero. With p or d spin, much of r²SCAN's and PBEsol's difference from HSE06 in a is this error in the core's treatment, so b and the atoms' spins compare the functionals more fairly. The field gradients weren't tested in that way. Quadrupole couplings of B, Zn, Ga, Ge and In may be somewhat off. Searching 61 defects again, with three times the random moves, found a lower state at 7 of their 183 stable charges (4%).", "definitions": "Couplings are for H = S·A·I, with the state's whole spin S, and include the sign of the isotope's magnetic moment. The isotropic part a is the contact term. The axial part b is half of the dipolar principal value of largest size, so an axial tensor has a + 2b along its axis and a − b across it. At g = 2, 28.0 MHz splits a line by 1 mT. Vzz is the electric field gradient's principal value of largest size, and η is |Vxx − Vyy|/|Vzz|. In the methods other than HSE06, b and Vzz are from the principal values whose axes lie nearest to HSE06's. An atom's spin is the net spin, in electrons, of all the space that is nearer to it than to any other atom, so a vacancy's is shared among its neighbours. The parts by angular momentum are those within its PAW sphere, which misses much of a diffuse orbital and can take in some of a neighbour's. Places are in Å from the defect's middle. They and the axes are in the Cartesian frame of the primitive cell below. A small v is a vacancy.", "structure_in_HSE06": {"in_words": "One N lies 0.57 Å from a 4-fold site of Si, with 3 Si at 1.83 Å. A 4-fold site of Si is empty, 2.93 Å from the N.", "atoms_as_element_x_y_z_spin": ["N 0.85 0.85 -0.85 0.00", "Si 1.73 1.73 0.49 0.00", "Si 1.73 -0.48 -1.74 0.00", "Si -0.48 1.73 -1.74 0.00", "Si 0.16 -1.92 2.22 0.03", "Si -1.92 0.16 2.22 0.03", "Si -2.26 -2.26 -0.50 0.54"]}, "spin_on_all_atoms_by_element": {"HSE06": {"N": 0.01, "Si": 0.99}, "DD-PBE0": {"N": 0.01, "Si": 0.99}, "r²SCAN": {"N": 0.01, "Si": 0.99}, "PBEsol": {"N": 0.01, "Si": 0.99}, "PBEsol on the mesh": {"N": 0.01, "Si": 0.99}}, "isotopes": {"¹⁴N": {"I": "1", "γ/2π_MHz/T": 3.078, "Q_barn": 0.02044, "natural_abundance_percent": 99.632, "tests_on_radicals": {"with s-like spin": {"all_electron_a_in_HSE06_MHz": 127, "VASP's_error_percent": {"HSE06": 2, "r²SCAN": 13, "PBEsol": 5}}, "with pure p spin": {"all_electron_a_in_HSE06_MHz": 26.2, "VASP's_error_percent": {"HSE06": 6, "r²SCAN": 67, "PBEsol": 22}}, "VASP's_error_in_b_in_HSE06_percent": 3}}, "²⁹Si": {"I": "1/2", "γ/2π_MHz/T": -8.465, "natural_abundance_percent": 4.6832, "tests_on_radicals": {"with s-like spin": {"all_electron_a_in_HSE06_MHz": -416, "VASP's_error_percent": {"HSE06": 1, "r²SCAN": -5, "PBEsol": 2}}, "with pure p spin": {"all_electron_a_in_HSE06_MHz": -145, "VASP's_error_percent": {"HSE06": 3, "r²SCAN": -15, "PBEsol": 8}}, "VASP's_error_in_b_in_HSE06_percent": -1}}}, "about_the_shells": "No symmetry was imposed on the runs. The approximate point group has those of the crystal's operations that keep the nearby atoms within 0.07 Å (0.2 Å in a flexible network, if its bonds match), and the main spins and their couplings within 15%, in HSE06 or on a mesh if one was run. Spins and tensors are averaged over it, since the supercell and its k-point often have less symmetry than the defect. Where they split like nuclei by more than that, the group found is too low. A shell is the nuclei of one element that lie about as far from the defect's middle and whose principal values match within about 5% of the largest, by symmetry or by chance. Its values are their mean, and its place, neighbours and axis are those of one of them. Only the defect's own atoms, those with the most spin and the most strongly coupled are given, and none that lies nearly as close to the defect's image in the next cell. The values are for one frozen structure, whose spin can be gathered on fewer atoms than ESR finds. A real centre that hops or tunnels between like distortions shows their average, and one on another of the host's sites may differ.", "approximate_point_group": "Cs", "shells": [{"nucleus": "¹⁴N", "count": 1, "role": "the defect's own", "place_Å": "0.85 0.85 -0.85", "from_the_nearest_atom_with_the_most_spin_Å": 4.41, "neighbours": "3 Si at 1.83 Å", "spin_on_each_atom": {"HSE06": 0.005, "DD-PBE0": 0.005, "r²SCAN": 0.005, "PBEsol": 0.007, "PBEsol on the mesh": 0.006}, "spin_in_its_sphere_in_HSE06": {"p": 0.002}, "isotropic_a_MHz": {"HSE06": 0.38, "DD-PBE0": 0.5, "r²SCAN": 0.62, "PBEsol": 1.24, "PBEsol on the mesh": 0.72}, "core's_part_of_a_in_HSE06_MHz": -0.19, "axial_b_MHz": {"HSE06": 0.22, "DD-PBE0": 0.26, "r²SCAN": 0.27, "PBEsol": 0.32, "PBEsol on the mesh": 0.22}, "principal_values_in_HSE06_MHz": [0.83, 0.17, 0.14], "axis_of_b_in_HSE06": "0.69 0.69 0.19", "quadrupole_coupling_eQVzz/h_MHz": {"HSE06": -3.39, "DD-PBE0": -3.27, "r²SCAN": -3.26, "PBEsol": -3.06, "PBEsol on the mesh": -3.09}, "η_in_HSE06": 0.02}, {"nucleus": "²⁹Si", "count": 1, "role": "the one with the most spin in HSE06", "place_Å": "-2.26 -2.26 -0.50", "neighbours": "3 Si at 2.33 to 2.34 Å", "spin_on_each_atom": {"HSE06": 0.542, "DD-PBE0": 0.491, "r²SCAN": 0.527, "PBEsol": 0.4, "PBEsol on the mesh": 0.434}, "spin_in_its_sphere_in_HSE06": {"s": 0.035, "p": 0.178, "d": -0.002}, "isotropic_a_MHz": {"HSE06": -293, "DD-PBE0": -256, "r²SCAN": -320, "PBEsol": -222, "PBEsol on the mesh": -240}, "axial_b_MHz": {"HSE06": -57.1, "DD-PBE0": -52.2, "r²SCAN": -55.8, "PBEsol": -42.3, "PBEsol on the mesh": -45.5}, "principal_values_in_HSE06_MHz": [-407, -236, -236], "axis_of_b_in_HSE06": "0.57 0.57 0.59"}, {"nucleus": "²⁹Si", "count": 2, "place_Å": "0.16 -1.92 2.22", "from_the_nearest_atom_with_the_most_spin_Å": 3.65, "neighbours": "3 Si at 2.36 to 2.48 Å", "spin_on_each_atom": {"HSE06": 0.031, "DD-PBE0": 0.033, "r²SCAN": 0.029, "PBEsol": 0.036, "PBEsol on the mesh": 0.037}, "spin_in_its_sphere_in_HSE06": {"s": 0.004, "p": 0.005, "d": 0.003}, "isotropic_a_MHz": {"HSE06": -39.8, "DD-PBE0": -40.5, "r²SCAN": -47.5, "PBEsol": -43.0, "PBEsol on the mesh": -45.7}, "axial_b_MHz": {"HSE06": -2.46, "DD-PBE0": -2.51, "r²SCAN": -2.5, "PBEsol": -2.64, "PBEsol on the mesh": -2.38}, "principal_values_in_HSE06_MHz": [-44.7, -38.2, -36.4], "axis_of_b_in_HSE06": "0.69 -0.56 0.45"}, {"nucleus": "²⁹Si", "count": 2, "place_Å": "-2.21 -4.92 -3.24", "from_the_nearest_atom_with_the_most_spin_Å": 3.82, "neighbours": "4 Si at 2.35 to 2.37 Å", "spin_on_each_atom": {"HSE06": 0.036, "DD-PBE0": 0.037, "r²SCAN": 0.037, "PBEsol": 0.035, "PBEsol on the mesh": 0.037}, "spin_in_its_sphere_in_HSE06": {"s": 0.003, "p": 0.013, "d": 0.001}, "isotropic_a_MHz": {"HSE06": -29.2, "DD-PBE0": -27.5, "r²SCAN": -31.9, "PBEsol": -26.2, "PBEsol on the mesh": -28.1}, "axial_b_MHz": {"HSE06": -4.64, "DD-PBE0": -4.57, "r²SCAN": -4.68, "PBEsol": -4.11, "PBEsol on the mesh": -4.34}, "principal_values_in_HSE06_MHz": [-38.5, -25.1, -24.1], "axis_of_b_in_HSE06": "0.59 0.57 0.57"}, {"nucleus": "²⁹Si", "count": 1, "place_Å": "-4.95 -4.95 -0.52", "from_the_nearest_atom_with_the_most_spin_Å": 3.8, "neighbours": "4 Si at 2.36 Å", "spin_on_each_atom": {"HSE06": 0.036, "DD-PBE0": 0.037, "r²SCAN": 0.037, "PBEsol": 0.036, "PBEsol on the mesh": 0.037}, "spin_in_its_sphere_in_HSE06": {"s": 0.003, "p": 0.013, "d": 0.001}, "isotropic_a_MHz": {"HSE06": -26.9, "DD-PBE0": -24.4, "r²SCAN": -29.0, "PBEsol": -20.9, "PBEsol on the mesh": -25.3}, "axial_b_MHz": {"HSE06": -4.71, "DD-PBE0": -4.7, "r²SCAN": -4.75, "PBEsol": -4.36, "PBEsol on the mesh": -4.54}, "principal_values_in_HSE06_MHz": [-36.3, -22.6, -21.7], "axis_of_b_in_HSE06": "0.56 0.56 0.62"}, {"nucleus": "²⁹Si", "count": 2, "place_Å": "1.80 -0.81 3.53", "from_the_nearest_atom_with_the_most_spin_Å": 5.9, "neighbours": "4 Si at 2.34 to 2.38 Å", "spin_on_each_atom": {"HSE06": 0.026, "DD-PBE0": 0.027, "r²SCAN": 0.028, "PBEsol": 0.027, "PBEsol on the mesh": 0.027}, "spin_in_its_sphere_in_HSE06": {"s": 0.002, "p": 0.011}, "isotropic_a_MHz": {"PBEsol": -17.4, "PBEsol on the mesh": -24.6}, "axial_b_MHz": {"HSE06": -3.52, "DD-PBE0": -3.66, "r²SCAN": -3.7, "PBEsol": -3.76, "PBEsol on the mesh": -3.34}, "principal_values_in_HSE06_MHz": [-26.7, -16.2, -16.0], "axis_of_b_in_HSE06": "0.64 0.51 0.57"}, {"nucleus": "²⁹Si", "count": 2, "place_Å": "-6.28 -0.85 -4.59", "from_the_nearest_atom_with_the_most_spin_Å": 5.92, "neighbours": "4 Si at 2.36 Å", "spin_on_each_atom": {"HSE06": 0.016, "DD-PBE0": 0.017, "r²SCAN": 0.017, "PBEsol": 0.017, "PBEsol on the mesh": 0.017}, "spin_in_its_sphere_in_HSE06": {"s": 0.001, "p": 0.006}, "isotropic_a_MHz": {"HSE06": -11.9, "DD-PBE0": -11.9, "r²SCAN": -13.4, "PBEsol": -13.0, "PBEsol on the mesh": -15.2}, "axial_b_MHz": {"HSE06": -2.01, "DD-PBE0": -2.07, "r²SCAN": -2.06, "PBEsol": -2.02, "PBEsol on the mesh": -1.84}, "principal_values_in_HSE06_MHz": [-15.9, -10.1, -9.66], "axis_of_b_in_HSE06": "0.62 -0.50 0.60"}, {"nucleus": "²⁹Si", "count": 1, "place_Å": "-6.31 -6.31 0.85", "from_the_nearest_atom_with_the_most_spin_Å": 5.88, "neighbours": "4 Si at 2.35 to 2.36 Å", "spin_on_each_atom": {"HSE06": 0.015, "DD-PBE0": 0.015, "r²SCAN": 0.015, "PBEsol": 0.015, "PBEsol on the mesh": 0.015}, "spin_in_its_sphere_in_HSE06": {"s": 0.001, "p": 0.005}, "isotropic_a_MHz": {"HSE06": -12.0, "DD-PBE0": -12.4, "r²SCAN": -13.2, "PBEsol": -14.1, "PBEsol on the mesh": -12.7}, "axial_b_MHz": {"HSE06": -1.74, "DD-PBE0": -1.72, "r²SCAN": -1.72, "PBEsol": -1.55, "PBEsol on the mesh": -1.69}, "principal_values_in_HSE06_MHz": [-15.5, -10.5, -10.1], "axis_of_b_in_HSE06": "0.61 0.61 -0.51"}], "agreement_between_methods": {"about": "Each is against HSE06. The overlap is 1 − Σ|s − s′|/Σ(|s| + |s′|) over all atoms, and is 1 where their spins are the same. The counts and the mean are over the shells above that have a principal value of 5 MHz or more in HSE06, and the mean is of the changes' sizes, in the principal value whose axis lies nearest to that of HSE06's largest.", "DD-PBE0": {"overlap_of_the_atoms'_spins": 0.95, "shells_with_the_same_sign_of_a": "7 of 7", "same_strongest_shell": true, "mean_change_in_the_largest_principal_value_percent": 5}, "r²SCAN": {"overlap_of_the_atoms'_spins": 0.97, "shells_with_the_same_sign_of_a": "7 of 7", "same_strongest_shell": true, "mean_change_in_the_largest_principal_value_percent": 9}, "PBEsol": {"overlap_of_the_atoms'_spins": 0.86, "shells_with_the_same_sign_of_a": "7 of 7", "same_strongest_shell": true, "mean_change_in_the_largest_principal_value_percent": 12}}, "host_crystal": {"space_group": "Fd-3m", "primitive_cell_Å": ["0.0000 2.7221 -2.7221", "-2.7221 -2.7221 0.0000", "0.0000 2.7221 2.7221"], "supercell_matrix": [[-3, -6, -3], [-3, 0, 3], [-3, 0, -3]], "nearest_image_Å": 16.3}, "run_times": ["a rough start in PBEsol or PBEsol+U, an HSE06 relaxation, and the couplings in HSE06 and then in the three other methods, and in PBEsol on a mesh, in VASP (215 atoms): 8,604 s on 32 vCPUs (AMD EPYC)."]}